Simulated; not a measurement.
{"formula": "Ca2NiRhSn4", "space_group": "Amm2", "property": "Mössbauer parameters", "of": {"nucleus": "119Sn"}, "method": {"name": "r²SCAN", "program": "dft", "known_error": "In our tests its isomer shifts missed 27 measured ones by 0.12 mm/s on average, and its splittings were typically a quarter off, and too large for tin(II)."}, "notes": ["The parameters are for atoms at rest. Velocities are for the γ ray of 23.87 keV. The splitting has the sign of eQVzz, for the excited level's tabulated quadrupole moment Q of −132 mb (Stone, IAEA, INDC(NDS)-0833, 2021). A site's number counts its element's sites in the structure's order.", "The isomer shift is against CaSnO₃ or SnO₂, from the density at the nucleus by a straight line that is fitted to the measured shifts of 27 sites. How well it ranks similar crystals hasn't been tested.", "Spin–orbit coupling is left out, which can move the gradients at and beside Sn. In our tests it moved some heavy elements' by next to nothing, and Bi's in Bi₂Se₃ by over half."], "values": {"sites": {"Sn1": {"isomer_shift_mm_per_s": 1.93, "quadrupole_splitting_mm_per_s": -0.98, "Vzz_1e21_V_per_m2": 11.6, "asymmetry": 0.38, "Vzz_axis": "at 71° to its shortest bond (to Ni)"}, "Sn2": {"isomer_shift_mm_per_s": 1.93, "quadrupole_splitting_mm_per_s": -1.34, "Vzz_1e21_V_per_m2": 16.0, "asymmetry": 0.29, "Vzz_axis": "along c"}}, "mean_isomer_shift_mm_per_s": 1.93}, "structure": {"cell": {"a": 7.414, "b": 4.296, "c": 11.02}, "sites": [["Ca", "2a", 0, 0, 0], ["Ca", "2b", 0.5, 0, 0.1267], ["Ni", "2a", 0, 0, 0.2733], ["Rh", "2b", 0.5, 0, 0.8525], ["Sn", "4c", 0.1988, 0, 0.7095], ["Sn", "4c", 0.2924, 0, 0.4138]], "relaxed_in": "r²SCAN", "starting_structure": "a calculated one from the Open Quantum Materials Database"}, "ground_state": {"method": "r²SCAN", "program": "dft", "energy_above_hull_meV_per_atom": 3, "magnetic_order": "none"}, "notes_on_the_results": {"notes": ["By Löwdin's projections, Sn1's valence shell holds 1.42 s and 2.88 p electrons, of which the p orbital along the axis of Vzz holds 0.88 electrons, and the two across it 1.00 each on average; Sn2's valence shell holds 1.42 s and 2.82 p electrons, of which the p orbital along the axis of Vzz holds 0.84 electrons, and the two across it 0.99 each on average. These counts move charge from anions to cations, so they compare only between sites with like neighbours, and to about 0.03 electron. In our tests an imbalance of under 0.2 electron followed the gradient poorly. In a few test crystals an s electron was worth about +3.6 mm/s of shift, and a p electron −0.4."]}, "run_times": {"this_property": ["r²SCAN single point with electric field gradients, 2 runs (8 atoms): 27 s (1,080 k-points) and 36 s (2,240 k-points) on 16 vCPUs (AMD EPYC).", "r²SCAN single point (8 atoms, 540 k-points): 64 s on 4 vCPUs (AMD EPYC).", "Together these used 21 vCPU-minutes."]}}